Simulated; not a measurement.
{"step": "Al(C2H5)F* → AlF* + C2H5*", "face": "NiAl(100)", "about": "Part of a network of reactions for the thermal atomic layer deposition of NiAl on itself. The slab was cut from the crystal at rev-vdW-DF2's lattice (a = 2.881 Å), and is 8.6 Å thick, with its lowest 57% of atoms held and Al outermost. In rev-vdW-DF2 its surface energy is 26% above that of the lowest face that was tried, (110), at chemical potentials midway between those of the film's equilibria with its two neighbouring solids. In rev-vdW-DF2's tests of this slab with Cl, CO and an adatom, a finer k-mesh than the energies' moved an energy of adsorption by up to 0.02 eV (1.4%), a wider cell (where the site was the same) by 0.007 eV (0.4%), and more held layers by 0.03 eV (1.9%), where the percentages are of those energies' mean size.", "method": "Plane-wave PAW DFT in our DFT code. rev-vdW-DF2 made the structures and vibrations, from starts that learned potentials proposed, and r²SCAN+rVV10, optB88-vdW and RPBE are single points on those structures. optB88-vdW is close kin to rev-vdW-DF2, so their agreement shows little, and RPBE has no dispersion, so it binds large fragments too weakly. A star marks what is adsorbed. Each fragment is alone in its cell on a clean face, where a film that grows is crowded and rough. Energies are electronic, with no zero-point energy unless they say so. The slab is Al48Ni36, with its lowest 48 atoms held, in a cell of 1.00 nm² by 25 Å, with a dipole correction. Its k-mesh is 2×2 shifted for structures and 3×3 shifted for energies, which are extrapolated from a Gaussian smearing of 0.2 eV. Each energy had a search for lower electronic states. rev-vdW-DF2's also tested for a magnet, and the other methods have spin only where it found one. Wavenumbers are with the slab held still, so by the reduced mass the stretch of a bond to one of its atoms is too low, by up to about half where that atom is much the lighter. Reactants and products are each at their lowest found, and apart, from runs that aren't among those timed here. Atoms count as bonded within 1.22 times the sum of their covalent radii plus 0.1 Å, and hollows of different stacking aren't told apart.", "search": "The learned potential PET-MAD began 18 scans and 40 guesses with the bonds half made, and refined the lowest, which it also tried at 24 other places. Another learned potential climbed from 32 copies of the lowest tops. DFT tried 3 of the lowest paths, and a lower one may exist. Moves between sites and conformers are taken to be faster than the step. One calculator jumped between all these structures, which is the likely cause of any warning on its trajectory's energy.", "known_errors": ["Against 15 barriers of small molecules on Ru, Rh, Ir and NiAl, derived from measurements (three are those of functionals that match molecular beams, one of them RPBE), the mean absolute error was 0.41 eV (46% of the mean size) in rev-vdW-DF2, 0.50 (55%) in r²SCAN+rVV10, 0.35 (39%) in optB88-vdW and 0.16 (18%) in RPBE. On average rev-vdW-DF2 put the 7 from the gas 0.56 eV (77%) too low, the 5 splittings on the surface 0.29 eV (31%) too low and the 3 recombinations 0.28 eV (22%) too high. In rev-vdW-DF2, 29 differences between them of over 0.2 eV (0.87 on average) were 58% off, and 86% had the right sign. So rev-vdW-DF2 missed our pass mark (0.2 eV and 25%, with differences under 50% off and 85% right in sign). RPBE met it. Trends between faces are barely tested. No measured case had a halogen, a precursor or a large ligand, or was on Mo or a silicide.", "In all 26 whole reactions that were checked against tabulated enthalpies (of metal halides, carbonyls and RuO₄), all four methods put the way from the gaseous precursor to the film too far uphill, by a mean 1.6 to 1.9 eV a molecule (47% to 57% of the mean size). Their spread doesn't show this error, and how it's shared among the steps is unknown.", "A random 162 steps were searched again on PET-MAD alone, about three times as hard and from another seed. In rev-vdW-DF2 its top was over 0.1 eV lower (about 14% of a typical barrier) in 24, and that much higher in 11. Only 10 of the lower ones were converged saddles that lead to the products, and those were at most 0.5 eV lower.", "As a test of the program alone, VASP made r²SCAN+rVV10 single points on the same structures for 1099 steps of smaller fragments without spin. Its barriers differed from our DFT code's by a mean 0.004 eV (0.6% of their mean size), and by at most 0.03."], "outcome": "The top is a saddle that was converged on DFT's forces, with a negative curvature along its mode. DFT relaxations from its two sides gave the structures before and after it. Those could stop at 0.05 eV/Å, so either may be a shelf and no true minimum.", "top_above_the_reactants_eV": {"rev-vdW-DF2": 0.45, "r²SCAN+rVV10": 0.58, "optB88-vdW": 0.47, "RPBE": 0.61, "range": "0.16 eV, 30% of their mean size (0.13 eV without RPBE)"}, "reaction_energy_eV": {"rev-vdW-DF2": -0.39, "r²SCAN+rVV10": -0.33, "optB88-vdW": -0.39, "RPBE": -0.39, "range": "0.06 eV, 16% of their mean size (0.06 eV without RPBE)", "signs": "agree"}, "rates": {"about": "By transition-state theory, at kT/h over the highest in free energy of the top and the two sides, with no tunnelling, diffusion or count of equivalent paths. Where two fragments meet, a constant is per site, and is to be multiplied by both coverages. The adsorbate's atoms vibrate harmonically on a rigid slab, with imaginary modes and those under 50 cm⁻¹ raised to that, which understates the entropy of what is loosely bound.", "°C": [200, 300, 400], "forward": {"rev-vdW-DF2_zero_point_change_to_the_top_eV": -0.03, "rev-vdW-DF2_prefactor_over_the_top_at_300_°C_per_s": "2.4e+12", "log10_rate_constant_per_s": {"rev-vdW-DF2": [7.9, 8.7, 9.2], "r²SCAN+rVV10": [6.5, 7.5, 8.3], "optB88-vdW": [7.7, 8.5, 9.1], "RPBE": [6.1, 7.2, 8.0], "range": [1.8, 1.5, 1.2], "range_without_RPBE": [1.4, 1.2, 0.9]}}, "backward": {"rev-vdW-DF2_zero_point_change_to_the_top_eV": -0.02, "rev-vdW-DF2_prefactor_over_the_top_at_300_°C_per_s": "2.4e+12", "log10_rate_constant_per_s": {"rev-vdW-DF2": [3.6, 5.2, 6.3], "r²SCAN+rVV10": [2.9, 4.5, 5.7], "optB88-vdW": [3.4, 5.0, 6.1], "RPBE": [1.9, 3.7, 5.0], "range": [1.7, 1.5, 1.3], "range_without_RPBE": [0.7, 0.7, 0.6]}}}, "in_rev-vdW-DF2": {"apart": {"Al(C2H5)F*": "Al to 4 Al; F to 1 Al", "AlF*": "Al to 4 Al", "C2H5*": "C to 1 Al"}, "along_the_path": {"before": {"eV_against_the_top_on_the_structures_mesh": -0.09, "parting_Al1–C2_Å": 2.29, "bonded": "Al to 4 Al; C to 1 Al"}, "top": {"eV_against_the_top_on_the_structures_mesh": 0.0, "parting_Al1–C2_Å": 2.92, "bonded": "Al to 2 Al; C to 1 Al"}, "after": {"eV_against_the_top_on_the_structures_mesh": -0.76, "parting_Al1–C2_Å": 4.59, "bonded": "Al to 4 Al; C to 1 Al"}}, "at_the_top": {"bonds_to_the_slab_Å": {"Al1–Al(s)": [2.57, 2.59], "C2–Al(s)": [2.05]}, "own_bonds_Å": {"C2–H3": 1.11, "C2–H4": 1.11, "C2–C5": 1.53, "C5–H6": 1.1, "C5–H7": 1.11, "C5–H8": 1.1, "Al1–F9": 1.67}, "bader_charge_e": -1.08, "bader_charges_e": {"Al1": 0.56, "C2": -0.67, "H3": -0.03, "H4": -0.03, "C5": 0.02, "H6": -0.01, "H7": -0.05, "H8": 0.01, "F9": -0.89}, "work_function_eV": {"clean": 4.22, "with_it": 4.71}, "largest_move_of_a_slab_atom_Å": 0.21, "wavenumbers_cm-1": "41i 56 73 78 95 163 188 197 218 236 417 544 783 860 927 983 1149 1177 1351 1381 1413 1434 2832 2864 2890 2944 2976", "structure_Å": "Al1 0.00 0.00 2.05; C2 2.91 -0.16 2.22; H3 2.15 -0.73 2.80; H4 3.78 -0.85 2.26; C5 3.24 1.14 2.96; H6 2.43 1.88 2.88; H7 4.15 1.61 2.54; H8 3.44 0.97 4.03; F9 0.02 -0.11 3.72; Al(s) -1.32 -0.94 0.03; Al(s) 0.28 1.60 0.06; Al(s) 2.63 -0.05 0.20"}}, "run_times": ["a search for a fragment's poses with the learned potential PET-MAD (93 atoms): 486 s on 16 vCPUs (AMD EPYC).", "a search for a step's saddles with the learned potential PET-MAD (93 atoms): 1,956 s on 16 vCPUs (Intel Xeon).", "rev-vdW-DF2 search for a saddle and its ends in our DFT code, with the learned potential PET-MAD choosing the steps, 2 runs (93 atoms): 692 to 852 s each on 16 vCPUs (Intel Xeon).", "rev-vdW-DF2 relaxation of a slab in our DFT code (84 atoms): 53 s on 16 vCPUs (Intel Xeon).", "rev-vdW-DF2 single point on a slab in our DFT code, with a search for lower electronic states, 3 runs (84 to 93 atoms): 25 to 516 s each on 16 vCPUs (AMD EPYC, Intel Xeon).", "r²SCAN+rVV10 single point on a slab in our DFT code, with a search for lower electronic states, 2 runs (84 to 93 atoms): 176 to 214 s each on 16 vCPUs (AMD EPYC, Intel Xeon).", "optB88-vdW single point on a slab in our DFT code, with a search for lower electronic states, 2 runs (84 to 93 atoms): 37 to 53 s each on 16 vCPUs (AMD EPYC, Intel Xeon).", "RPBE single point on a slab in our DFT code, with a search for lower electronic states, 2 runs (84 to 93 atoms): 44 to 58 s each on 16 vCPUs (Intel Xeon).", "searches for saddles and their ends with a learned potential, and not DFT (93 atoms): 29 s on one shared H100.", "rev-vdW-DF2 force constants of an adsorbate by finite differences in our DFT code, 2 runs (93 atoms): 630 to 793 s each on 16 vCPUs (AMD EPYC, Intel Xeon)."]}